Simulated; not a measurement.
{"formula": "MoCr5Rh6", "space_group": "P2/m", "property": "altermagnetism and spin splitting", "method": {"name": "r²SCAN", "program": "dft", "known_error": "Its classing of a given order agreed with a second analysis for all 137 antiferromagnets in our tests, so it is as sure as the calculated order and structure."}, "notes": ["The remaining notes are on the crystal's structure and ground state.", "r²SCAN puts the magnetic metals Cr, Fe and Co too low in energy beside many of their compounds, so one that has been made can seem unstable, most of all where that element is among its competing phases.", "r²SCAN can give a metal moments that are too large, or that the real one lacks, and can choose the wrong order.", "r²SCAN's large moments on Cr made several metals' volumes over 5% too large in our tests."], "values": {"is_altermagnet": false, "largest_spin_moment_within_a_sphere_μB": 2.95}, "structure": {"cell": {"a": 4.594, "b": 5.465, "c": 6.593, "beta": 92.53}, "sites": [["Mo", "1a", 0, 0, 0], ["Cr", "1b", 0, 0.5, 0], ["Cr", "2m", 0.3431, 0, 0.6621], ["Cr", "2n", 0.3387, 0.5, 0.6687], ["Rh", "2j", 0.5, 0.2495, 0], ["Rh", "4o", 0.1589, 0.2503, 0.3313]], "relaxed_in": "r²SCAN", "starting_structure": "a calculated one from the Alexandria database"}, "ground_state": {"method": "r²SCAN", "program": "dft", "energy_above_hull_meV_per_atom": 27, "magnetic_order": "antiferromagnetic"}, "notes_on_the_results": {"notes": ["In the calculated order, spins are opposed in all of the Cr2–Cr2 pairs at 2.63 Å and in all of the Cr3–Cr3 pairs at 2.73 Å. An element's sites are numbered as they come in the structure. The real crystal's pattern can be another.", "It isn't an altermagnet, since a translation takes one spin's atoms to the other's, which makes the two spins' bands the same at every k-point. None of the orders that were searched is one."]}}